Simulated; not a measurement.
{"formula": "ZrO2", "space_group": "Fm-3m", "property": "relaxed structure and ground state", "method": {"name": "HSEsol", "program": "dft", "in_general": "The crystal is relaxed with density functional theory in a plane-wave PAW code, using HSEsol, a hybrid of PBEsol with a quarter of exact exchange at short range, with spin. DFT starts from a learned potential's guess (PET-MAD or PET-OMat) where that lies near the starting structure, and from the starting structure too where the guess goes far. A few collinear magnetic orders are tried wherever a moment survives, and the relaxation keeps the starting symmetry unless such an order lowers it. All this is at 0 K, for perfectly ordered crystals, without zero-point energy, spin–orbit coupling, a Hubbard U or long-range dispersion forces. Here r²SCAN relaxes each crystal first and searches its magnetic orders. HSEsol then relaxes it again on a coarser k-mesh, and its energy is corrected to the usual mesh by the change that r²SCAN shows between the two. In HSE06, where we tested it, that leaves an error of about 2 meV per atom in an insulator, and up to 20 in a metal. Where both functionals give a crystal no moments and a gap of over 0.15 eV, and r²SCAN shows that the coarser mesh displaces its structure, that is corrected in the same way.", "caveats": ["HSEsol keeps HSE06's screening length, which HSE06's authors chose partly by its agreement with 13 solids' measured band gaps, and this crystal may have been among them.", "Pure ZrO₂ is cubic only when very hot. Cubic crystals measured at room temperature usually hold Y or Ca, with O vacancies. This is the pure oxide."]}, "structure": {"cell": {"a": 5.038}, "sites": [["Zr", "4a", 0, 0, 0], ["O", "8c", 0.25, 0.25, 0.25]], "relaxed_in": "HSEsol", "starting_structure": "a measured one from the Crystallography Open Database", "before_relaxation": {"space_group": "Fm-3m", "cell": {"a": 5.09}, "sites": [["Zr", "4a", 0, 0, 0], ["O", "8c", 0.25, 0.25, 0.25]]}}, "values": {"volume_Å3_per_atom": 10.65, "density_g_per_cm3": 6.4, "formation_energy_eV_per_atom": -3.656, "band_gap_eV": 5.01, "least_direct_gap_eV": 5.41, "magnetic_order": "none"}, "measured": ["Measured at an unlisted temperature: a = 5.090 Å (Katz, Journal of the American Ceramic Society 54, 531, 1971; COD 1521753). The relaxed volume is 3.0% smaller."], "notes_on_the_results": {"notes": ["Relaxed ZrO₂: space group Fm-3m, 3 atoms in the primitive cell, 10.65 Å³ per atom, 6.40 g/cm³", "Neighbours: Zr has 8 O at 2.18 Å [ZrO₈ cube]. O has 4 Zr at 2.18 Å. The shortest Zr–Zr distance is 3.56 Å.", "Formation energy: −3.656 eV per atom, from ω-Zr (space group P6/mmm; HSEsol puts this form 12 meV per atom lower than hcp Zr) and O₂ molecules.", "Magnetism: no moments.", "r²SCAN had relaxed the crystal to 10.99 Å³ per atom.", "Band gap (HSEsol): 5.01 eV, indirect, from X to Γ. The least direct gap is 5.41 eV, at X. On this structure r²SCAN's gap is 3.98 eV, and its least direct gap is 4.41 eV."]}, "run_times": {"this_calculation": ["r²SCAN single point, 4 runs (3 atoms): from 1 s (5×5×5 k-mesh) to 5 s (11×11×11 k-mesh) on 4 vCPUs (Intel Xeon), summing to 10 s.", "r²SCAN relaxation (3 atoms, 7×7×7 k-mesh, 4 steps): 2 s on 4 vCPUs (Intel Xeon 6975P-C).", "HSEsol relaxation (3 atoms, 5×5×5 k-mesh, 4 steps): 9 s on 16 vCPUs (Intel Xeon).", "r²SCAN single point with band energies, 2 runs (3 atoms, 7×7×7 k-mesh): 1 s (bands at 73 k-points) and 2 s (bands at 5 k-points) on 4 vCPUs (Intel Xeon).", "HSEsol single point with band energies (3 atoms, 6×6×6 k-mesh, bands at 2 k-points): 4 s on 16 vCPUs (Intel Xeon).", "Together these used 4.5 vCPU-minutes."]}}